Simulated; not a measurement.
{"fragment": "SiH3Cl", "formula": "SiH3Cl", "covered_by": "(Cp)*, 6 in the cell, or 4.0 a nm²", "abbreviations": {"Cp": "cyclopentadienyl, C5H5"}, "face": "CoSi₂(111)", "about": "Part of a network of reactions for the thermal atomic layer deposition of CoSi2 on itself. The slab was cut from the crystal at rev-vdW-DF2's lattice (a = 5.349 Å), and is 10.7 Å thick, with its lowest 50% of atoms held and Si outermost. In rev-vdW-DF2 it had the lowest surface energy of 18 endings of 9 low-index faces that aren't polar, each in its smallest cell, at chemical potentials midway between those of the film's equilibria with its two neighbouring solids. In rev-vdW-DF2's tests of this slab with Cl, CO and an adatom, a finer k-mesh than the energies' moved an energy of adsorption by up to 0.02 eV (1.6%), a wider cell (where the site was the same) by 0.01 eV (1.2%), and more held layers by 0.09 eV (7.5%), where the percentages are of those energies' mean size.", "method": "Plane-wave PAW DFT in our DFT code. rev-vdW-DF2 made the structures and vibrations, from starts that learned potentials proposed, and r²SCAN+rVV10, optB88-vdW and RPBE are single points on those structures. optB88-vdW is close kin to rev-vdW-DF2, so their agreement shows little. RPBE has no dispersion, so it binds large fragments too weakly, to the slab and to each other. A star marks what is adsorbed. Energies are electronic, with no zero-point energy unless they say so. PET-MAD ran with D3 dispersion. The slab is Co48Si96, with its lowest 72 atoms held, in a cell of 1.49 nm² by 30 Å, with a dipole correction. Its k-mesh is 2×2 shifted for structures and 3×3 shifted for energies, which are extrapolated from a Gaussian smearing of 0.2 eV. Each energy had a search for lower electronic states. rev-vdW-DF2's also tested for a magnet, and the other methods have spin only where it found one. In a bond or a structure the slab's atoms are marked (s) and the layer's (l), and z is from the slab's highest atom under the layer alone. Atoms count as bonded within 1.22 times the sum of their covalent radii plus 0.1 Å, and hollows of different stacking aren't told apart. Wavenumbers are with the slab held still, so by the reduced mass the stretch of a bond to one of its atoms is too low, by up to about half where that atom is much the lighter. The layer is held still too, so the stretch of a heavy atom's bond to one of its light atoms can be several times too low. The layer's copies are spectators, and whatever the equation names is added to them. Every structure has that same count, which stay whole on the slab but are arranged anew, and its energy is taken against the layer alone, as its own search arranged it, which needn't be the lowest way. What is added can squeeze the spectators into the rest of a small cell, which can cost more than on a wide face at this coverage. Only a metal atom that is added, bare or in a complex, may bond to spectators, and not if one of its ligands is their like. Any other bond to one counts as another species, and so as another step. Whether such a layer would form, or last at a process's temperature, isn't tested here.", "the_layer_alone_in_rev-vdW-DF2": {"copies_by_their_bonds": {"C to 1 Si": 3, "C to 1 Co; C to 1 Si (×2)": 1, "C to 1 Co; C to 1 Co and 1 Si; C to 1 Si": 1, "C to 1 Co and 1 Si (×4); C to 1 Si": 1}}, "known_errors": ["Against 9 binding energies of H, O and small molecules on Ru, Rh and Ir, derived from measurements, the mean absolute error was 0.33 eV (29% of the mean size) in rev-vdW-DF2, 0.49 (43%) in r²SCAN+rVV10, 0.33 (29%) in optB88-vdW and 0.29 (25%) in RPBE. In rev-vdW-DF2, all of them were too strong. RPBE's error is mostly that of NH₃ and two alkanes, which it binds too weakly or not at all. In rev-vdW-DF2, 7 differences between them of over 0.2 eV (0.61 on average) were 25% off, and 100% had the right sign. So rev-vdW-DF2 missed our pass mark (0.2 eV and 25%, with differences under 50% off and 85% right in sign). Trends between faces are barely tested. No measured case had a halogen, a precursor or a large ligand, or was on Mo or a compound.", "That check is of clean faces. Among spectators only two values were checked, water's binding among O on Ru and CO's barrier to burning among O on Rh (with 0.44 of a layer, against the measured 0.5), and the mean absolute error was 0.18 eV (20% of the mean size) in rev-vdW-DF2, 0.33 (37%) in r²SCAN+rVV10, 0.18 (21%) in optB88-vdW and 0.27 (30%) in RPBE. These are too few for a pass.", "A lower arrangement may exist. A fragment that is no step's reactant has seldom had such a start.", "Of 161 random states and tops on covered faces, a search twice as long from another seed found one lower by over 0.1 eV for 29 (18%), by 1.12 eV at most, and only a higher one for 25. It found one for 1 of the 2 that had none.", "In 14 random cases with no spin in the narrower cells, VASP's r²SCAN+rVV10 gave the saddles' heights over their two ends within 0.008 eV of this program's on average (1.0% of their mean size), and 0.04 eV at worst."], "search": "The learned potential PET-MAD relaxed 56 starts, and then 32 changes to the lowest. The starts brought the free molecule down onto the layer or into a hole in it, or took its poses from the clean face, so a lower form may lie behind a barrier. Another learned potential relaxed the lowest again. DFT relaxed 4 of the proposed structures.", "reaction": "SiH3Cl(g) → SiH3Cl*", "its_energy_eV": {"covered": {"rev-vdW-DF2": -0.39, "r²SCAN+rVV10": -0.41, "optB88-vdW": -0.5, "RPBE": 0.21, "range": "0.71 eV, 188% of their mean size (0.11 eV without RPBE)", "signs": "differ, but only by RPBE's"}, "clean": {"rev-vdW-DF2": -0.29, "r²SCAN+rVV10": -0.29, "optB88-vdW": -0.36, "RPBE": 0.14}}, "rise_from_the_clean_face_eV": {"rev-vdW-DF2": -0.1, "r²SCAN+rVV10": -0.12, "optB88-vdW": -0.14, "RPBE": 0.07, "range": "0.21 eV, 195% of their mean size (0.04 eV without RPBE)", "signs": "differ, but only by RPBE's"}, "in_rev-vdW-DF2": {"bonded": "it lies clear of the slab", "bonded_on_the_clean_face": "no bond to the slab", "bonds_to_the_slab_Å": "none, and the nearest contact is 4.09 Å", "own_bonds_Å": {"Si1–H2": 1.49, "Si1–H3": 1.49, "Si1–H4": 1.48, "Si1–Cl5": 2.08}, "bader_charge_e": -0.03, "bader_charges_e": {"Si1": 2.68, "H2": -0.65, "H3": -0.65, "H4": -0.64, "Cl5": -0.77}, "work_function_eV": {"the_layer_alone": 4.06, "with_it": 4.24}, "wavenumbers_cm-1": "28 39 48 92 108 151 498 663 682 884 903 915 2172 2191 2215", "to_the_nearest_spectators_Å": ["H3–H(l) 2.48", "Cl5–H(l) 3.08", "Si1–H(l) 3.09"], "structure_Å": "Si1 0.00 0.00 4.82; H2 0.92 0.43 5.90; H3 -0.12 1.06 3.78; H4 0.39 -1.31 4.25; Cl5 -1.89 -0.23 5.65; H(l) -2.30 1.36 2.63; H(l) -4.37 -0.72 3.89; H(l) -0.38 -0.45 1.79"}, "notes": ["Some of the clean face's values are from a cell of another width."], "run_times": ["a search for a fragment's layers with the learned potential PET-MAD (244 atoms): 6,794 s on 16 vCPUs (AMD EPYC).", "anneals by molecular dynamics, and relaxations with a learned potential, and not DFT (204 atoms): 115 s on one shared H100.", "relaxations with a learned potential, and not DFT, 2 runs (204 to 209 atoms): 2 to 3 s each on one shared H100.", "rev-vdW-DF2 relaxation of a slab in our DFT code, 8 runs (204 to 209 atoms): 220 to 875 s each on 16 vCPUs (AMD EPYC, Intel Xeon).", "rev-vdW-DF2 single point on a slab in our DFT code, with a search for lower electronic states, 2 runs (204 to 209 atoms): 369 to 424 s each on 32 vCPUs (AMD EPYC, Intel Xeon).", "a search for a fragment's poses with the learned potential PET-MAD (149 atoms): 309 s on 16 vCPUs (Intel Xeon).", "a search for a fragment's poses among spectators with the learned potential PET-MAD (209 atoms): 1,369 s on 16 vCPUs (Intel Xeon).", "r²SCAN+rVV10 single point on a slab in our DFT code, with a search for lower electronic states, 2 runs (204 to 209 atoms): 197 to 465 s each on 32 vCPUs (AMD EPYC, Intel Xeon).", "optB88-vdW single point on a slab in our DFT code, with a search for lower electronic states, 2 runs (204 to 209 atoms): 70 to 134 s each on 32 vCPUs (AMD EPYC).", "RPBE single point on a slab in our DFT code, with a search for lower electronic states, 2 runs (204 to 209 atoms): 57 to 59 s each on 32 vCPUs (AMD EPYC).", "rev-vdW-DF2 single point on a slab in our DFT code, with a search for lower electronic states (204 atoms): 80 s on 16 vCPUs (AMD EPYC).", "rev-vdW-DF2 force constants of an adsorbate by finite differences in our DFT code (209 atoms): 754 s on 16 vCPUs (AMD EPYC)."]}